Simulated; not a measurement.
{"subject": "A step of wet etching: the Sn–O bond of Sn(OH)₃–OIn(OH)₂(H₂O), attacked in water by HF₂⁻, with 3 further water molecules", "context": "The cluster is a free molecule that stands for one site of an oxide of In, Ga, Zn or Sn, such as IGZO or ITO, with no lattice to hold it. A metal starts with at most four neighbours here, fewer than it has in many solids, and so may react far more easily than its film. Its levels include its uptake of water, which is taken to be fast, so they aren't like for like with a nonmetal's. It can take up only the case's own few waters, which it shares with any second metal, so it may still have too few. The etchant is met in buffered and dilute HF. Clusters and etchants are crossed systematically, so this needn't be a workable etch, and one step's rate isn't a film's etch rate.", "cluster_smiles": "[OH][In]([OH])(<-[OH2])[O:2][Sn:1]([OH])([OH])[OH]", "etchant_smiles": "[F-:3].F", "numbered_atoms": "1 is the centre, 2 leaves it, and 3 or an atom like it attacks. Protons on N, O, S and halogens are free to move, so the names are of the starting forms.", "total_charge": -1, "method": {"search": "A learned potential (OrbMol-v2), with a correction for the solvent that we fitted to DFT, searched at random for the complexes, intermediates and saddles, with protons passing directly or by way of the other molecules. It kept only paths on which the named etchant breaks the named bond, though a water may bind the centre too, and which leave the cluster's other bonds whole. So an attack by another of the molecules, on another bond or on a capping group may be faster. It also left out structures with a further bridge to a metal, which can be much lower. Most of that search ran on a quicker network that we taught to copy the potential, which then refined the lowest. A second search tried more of the waters on each metal, and other ways of sharing them and their protons, at the minima and saddles of the likelier paths, and a third did so again at those that then seemed to decide the barrier. DFT converged those that seemed clearly lower, and ωB97M-V chose among them. B3LYP-D4 binds each of a metal's ligands about 10 kJ/mol more weakly than ωB97M-V. That, and its liking for H₃O⁺, were then allowed for in choosing those forms, the paths and the side wells. All structures are closed shells, so no path by way of radicals, or of the solid's own electrons and holes, was searched.", "structures_and_vibrations": "B3LYP-D4 in PySCF, in a C-PCM continuum of water with SMD's radii (but at least 2 Å for metals), then converged the lowest candidates, followed each saddle downhill to both its ends by relaxations in short steps, and gave the vibrations, by differences of its forces. Its basis is def2-SVP on H to F, and def2-TZVP on heavier atoms without the main groups' f functions, with diffuse functions on N, chalcogens and halogens. Every structure, vibration and energy here is from DFT or beyond. ", "energies": "Final energies are single points by PySCF, in the def2-TZVPD basis with density fitting, in SMD's continuum of water at 25 °C, with SMD18's radii for Br and I and at least 2 Å for each metal. Elements past Kr have def2's scalar-relativistic core potentials, and there is no other relativity, no spin–orbit coupling and no counterpoise correction. The second continuum is C-PCM, with 1.2 times the van der Waals radii (1.32 Å for H, and at least 2.4 Å for metals) and no surface tensions. The values in a vacuum are on the same structures. There most ions with two or more negative charges don't bind their last electrons, which only the basis holds in. CCSD(T) is a composite estimate of its basis limit in a vacuum, with ωB97M-V's solvation energy added: Hartree–Fock in quadruple zeta, MP2's correlation extrapolated from triple and quadruple zeta (both by PySCF), and Psi4's DLPNO-CCSD(T) less its local MP2 in triple zeta, with its normal cut-offs, but for a tight one on pairs and looser ones on triples. The bases are jun-cc-pV(n+d)Z for H, B to F and Al to Cl, cc-pwCVnZ for the d block, and aug-cc-pwCVnZ less its highest diffuse shell for the heavier p block, with core potentials from Cu on. The d block's outer cores and the heavier p block's d shells are correlated, and other cores are frozen. On 14 small reactions of ours, the local approximation was 0.014 eV (0.6% of their mean size) from canonical CCSD(T) on average, and at most 0.04 eV (3%), and bound every complex a little too weakly.", "charges_and_bond_orders": "Charges, Wiberg's bond orders (both in intrinsic atomic orbitals) and frontier levels are ωB97M-V's in SMD. Atoms are numbered by their lines in that point's own structure, and angles are in degrees.", "free_energies": "A free energy adds to each method's energy the zero-point and thermal terms of a rigid rotor and harmonic oscillator, with Grimme's free-rotor entropy for soft modes, at 1 mol/L. Each state is the lowest arrangement that was found for it, with no symmetry number or entropy of conformers, so values are for one bond. Changes of conformer and of hydrogen bonds, the moves of protons away from an intermediate's centre or within the reactants' and products' complexes, and a metal's uptake of water are all taken to be fast.", "barriers_and_rates": "The barrier is the largest rise in free energy along the path, from the separate reactants, their complex, or any intermediate that is reached before that rise's top. B3LYP-D4, with estimated thermal terms, judges which minima off the path are so reached. But where such a minimum seemed deep enough to raise the barrier, and its way in lay within about 30 kJ/mol of that top, ωB97M-V at 25 °C settles it for all methods. Every method's barrier is along the path that is lowest by ωB97M-V, which needn't be its own lowest. Rates are Eyring's, with no tunnelling or recrossing. The continuum is that of pure water at 25 °C at every temperature, which is a rough stand-in for a hot or concentrated bath, and its own entropy is counted in the energy. Bringing molecules together costs a gas's entropy here, so a barrier from the separate reactants probably grows too fast with temperature, by roughly 15 kJ/mol in 100 K, and these rates give no reliable activation energy."}, "known_errors": "These calculations missed their check against measurements, in every method. On 31 measured rates of molecules in water, ωB97M-V's barriers are 13 kJ/mol (17%) off on average, which is over a hundredfold in rate. It orders 49 of 53 clearly different pairs of molecules' rates rightly, but its differences are about as far off as the measured ones are large. Against 19 etch rates of Si, Ge and their compounds, each taken as one site's barrier, it's 27 kJ/mol (30%) off, and orders only 16 of 21 clear pairs rightly, so it doesn't predict selectivities. Its 22 activation energies are 30 kJ/mol (51%) too low on average. No molecule tested an oxidation, fluoride's attack on Si, or any bond of Si or Ge but Si–O, and nothing tested HfO₂, ZrO₂, a low-k film or any III–V compound but AlN. For metals, ωB97M-V's barriers are 15 kJ/mol (29%) too low on average for eight exchanges on dissolved Al and Ga. Against nine etch rates of metals' oxides they are 44 (54%) too low, and order only 8 of 14 clear pairs rightly. In our own tests, three new searches in place of the one, with an earlier and less thorough way of following them up, moved 102 barriers by 4 kJ/mol (6%) on average, 13 of them by over 10, and by at most 26. Converging and vibrating the structures again in a triple-zeta basis on every atom moved 21 smaller cases' barriers by 1.2 kJ/mol (1.4%) on average, and by at most 4. The forces leave out the grid's response. Adding it, on a finer grid, moved 34 structures' free energies by 0.3 kJ/mol on average (0.4% of a typical barrier), and by at most 3.", "separate_reactants": {"about": "The zero of every level is the cluster alone at 1 mol/L, and the etchant together with its waters at 1 mol/L, each in the continuum. Its metal has taken up no more water there, so the other levels include any that it then binds. The etchant's waters are arranged as in a further search, for forms with fewer hydrogen bonds, whose softer vibrations lower the free energy. ", "cluster": {"centre": "Sn6", "centre's_charge": 2.01, "centre's_neighbours": [{"atoms": "Sn6–O5", "group": "O(In), which leaves", "length_ang": 1.942, "bond_order": 0.81, "charge": -1.06, "hydrogen_bonds_accepted": 0}, {"atoms": "Sn6–O7", "group": "OH", "length_ang": 1.983, "bond_order": 0.7, "charge": -0.92, "hydrogen_bonds_accepted": 0, "angle_from_the_leaving_atom": 117}, {"atoms": "Sn6–O8", "group": "OH", "length_ang": 1.983, "bond_order": 0.7, "charge": -0.92, "hydrogen_bonds_accepted": 0, "angle_from_the_leaving_atom": 115}, {"atoms": "Sn6–O9", "group": "OH", "length_ang": 2.014, "bond_order": 0.6, "charge": -0.88, "hydrogen_bonds_accepted": 1, "angle_from_the_leaving_atom": 105}], "highest_filled_eV": -10.721, "lowest_empty_eV": -0.364}, "etchant_with_its_waters": {"molecules": "HF₂⁻ + 3 H₂O", "highest_filled_eV": -11.33, "imaginary_modes_counted_as_real_per_cm": ["52i"]}}, "mechanism": "binding first: the metal takes a new group, beside its waters or in place of one, and the bond breaks afterwards", "lowest_path_found": [{"point": "the reactants' complex", "molecules": "InSnH₁₄O₁₀⁺ + 2 F⁻", "free_energy_at_25_C_kJ_per_mol": {"ωB97M-V": -77.2, "PBE0-D3(BJ)": -68.2, "r²SCAN-D4": -97.7, "LC-ωPBE-D3(BJ)": -71.9, "ωB97M-V in C-PCM": -99.3}, "energy_without_thermal_terms_by_ωB97M-V_kJ_per_mol": -179.4, "centre": "Sn6", "centre's_charge": 1.95, "centre's_neighbours": [{"atoms": "Sn6–O5", "group": "OH(In), which leaves", "length_ang": 2.116, "bond_order": 0.44, "charge": -0.89, "hydrogen_bonds_accepted": 0}, {"atoms": "Sn6–O7", "group": "OH₂", "length_ang": 2.215, "bond_order": 0.35, "charge": -0.77, "hydrogen_bonds_accepted": 0, "angle_from_the_leaving_atom": 84}, {"atoms": "Sn6–O8", "group": "OH", "length_ang": 2.059, "bond_order": 0.53, "charge": -0.9, "hydrogen_bonds_accepted": 1, "angle_from_the_leaving_atom": 88}, {"atoms": "Sn6–O9", "group": "OH", "length_ang": 2.033, "bond_order": 0.59, "charge": -0.97, "hydrogen_bonds_accepted": 0, "angle_from_the_leaving_atom": 91}, {"atoms": "Sn6–O12", "group": "OH", "length_ang": 2.028, "bond_order": 0.6, "charge": -0.97, "hydrogen_bonds_accepted": 0, "angle_from_the_leaving_atom": 172}, {"atoms": "Sn6–O13", "group": "OH₂", "length_ang": 2.167, "bond_order": 0.38, "charge": -0.76, "hydrogen_bonds_accepted": 0, "angle_from_the_leaving_atom": 91}]}, {"point": "saddle 1", "what": "Between the two ends of its descents, Sn6–F10 forms.", "unstable_mode_per_cm": "101i", "that_mode_mostly_changes": ["Sn6–F10"], "free_energy_at_25_C_kJ_per_mol": {"ωB97M-V": -55.9, "PBE0-D3(BJ)": -38.5, "r²SCAN-D4": -72.8, "LC-ωPBE-D3(BJ)": -45.6, "ωB97M-V in C-PCM": -71.7}, "energy_without_thermal_terms_by_ωB97M-V_kJ_per_mol": -156.6, "centre": "Sn6", "centre's_charge": 1.94, "centre's_neighbours": [{"atoms": "Sn6–O5", "group": "OH(In), which leaves", "length_ang": 2.143, "bond_order": 0.4, "charge": -0.88, "hydrogen_bonds_accepted": 0}, {"atoms": "Sn6–O7", "group": "OH", "length_ang": 2.036, "bond_order": 0.57, "charge": -0.9, "hydrogen_bonds_accepted": 1, "angle_from_the_leaving_atom": 86}, {"atoms": "Sn6–O8", "group": "OH", "length_ang": 2.02, "bond_order": 0.62, "charge": -0.96, "hydrogen_bonds_accepted": 0, "angle_from_the_leaving_atom": 85}, {"atoms": "Sn6–O9", "group": "OH", "length_ang": 2.049, "bond_order": 0.58, "charge": -0.97, "hydrogen_bonds_accepted": 0, "angle_from_the_leaving_atom": 178}, {"atoms": "Sn6–F10", "group": "F", "length_ang": 2.931, "bond_order": 0.07, "charge": -0.73, "hydrogen_bonds_accepted": 2, "angle_from_the_leaving_atom": 95}, {"atoms": "Sn6–O12", "group": "OH", "length_ang": 2.0, "bond_order": 0.66, "charge": -0.97, "hydrogen_bonds_accepted": 0, "angle_from_the_leaving_atom": 90}]}, {"point": "intermediate 1", "what": "an intermediate with the bond whole, and a new group other than water on the metal", "molecules": "InSnH₁₄O₁₀F + F⁻", "free_energy_at_25_C_kJ_per_mol": {"ωB97M-V": -116.1, "PBE0-D3(BJ)": -92.9, "r²SCAN-D4": -131.2, "LC-ωPBE-D3(BJ)": -104.3, "ωB97M-V in C-PCM": -142.3}, "energy_without_thermal_terms_by_ωB97M-V_kJ_per_mol": -214.5, "centre": "Sn6", "centre's_charge": 1.97, "centre's_neighbours": [{"atoms": "Sn6–O5", "group": "OH(In), which leaves", "length_ang": 2.146, "bond_order": 0.39, "charge": -0.88, "hydrogen_bonds_accepted": 0}, {"atoms": "Sn6–O7", "group": "OH", "length_ang": 2.055, "bond_order": 0.56, "charge": -0.99, "hydrogen_bonds_accepted": 0, "angle_from_the_leaving_atom": 179}, {"atoms": "Sn6–O9", "group": "OH", "length_ang": 2.088, "bond_order": 0.47, "charge": -0.9, "hydrogen_bonds_accepted": 1, "angle_from_the_leaving_atom": 87}, {"atoms": "Sn6–F11", "group": "F", "length_ang": 2.046, "bond_order": 0.42, "charge": -0.71, "hydrogen_bonds_accepted": 0, "angle_from_the_leaving_atom": 87}, {"atoms": "Sn6–O12", "group": "OH", "length_ang": 2.049, "bond_order": 0.56, "charge": -0.98, "hydrogen_bonds_accepted": 0, "angle_from_the_leaving_atom": 88}, {"atoms": "Sn6–O14", "group": "OH", "length_ang": 2.082, "bond_order": 0.49, "charge": -0.9, "hydrogen_bonds_accepted": 1, "angle_from_the_leaving_atom": 87}]}, {"point": "saddle 2", "what": "Between the two ends of its descents, Sn6–F10 forms.", "unstable_mode_per_cm": "93i", "that_mode_mostly_changes": ["Sn6–F10"], "free_energy_at_25_C_kJ_per_mol": {"ωB97M-V": -76.7, "PBE0-D3(BJ)": -56.5, "r²SCAN-D4": -90.5, "LC-ωPBE-D3(BJ)": -63.6, "ωB97M-V in C-PCM": -99.4}, "energy_without_thermal_terms_by_ωB97M-V_kJ_per_mol": -174.5, "centre": "Sn6", "centre's_charge": 2.0, "centre's_neighbours": [{"atoms": "Sn6–O5", "group": "OH(In), which leaves", "length_ang": 2.048, "bond_order": 0.51, "charge": -0.86, "hydrogen_bonds_accepted": 0}, {"atoms": "Sn6–O7", "group": "OH", "length_ang": 2.047, "bond_order": 0.54, "charge": -0.9, "hydrogen_bonds_accepted": 1, "angle_from_the_leaving_atom": 86}, {"atoms": "Sn6–O8", "group": "OH", "length_ang": 1.999, "bond_order": 0.66, "charge": -0.94, "hydrogen_bonds_accepted": 0, "angle_from_the_leaving_atom": 109}, {"atoms": "Sn6–O9", "group": "OH", "length_ang": 1.999, "bond_order": 0.67, "charge": -0.96, "hydrogen_bonds_accepted": 0, "angle_from_the_leaving_atom": 140}, {"atoms": "Sn6–F10", "group": "F", "length_ang": 3.023, "bond_order": 0.05, "charge": -0.68, "hydrogen_bonds_accepted": 3, "angle_from_the_leaving_atom": 80}, {"atoms": "Sn6–F11", "group": "F", "length_ang": 2.059, "bond_order": 0.41, "charge": -0.67, "hydrogen_bonds_accepted": 1, "angle_from_the_leaving_atom": 82}], "other_imaginary_modes_counted_as_real_per_cm": ["30i"]}, {"point": "intermediate 2", "what": "an intermediate with the bond whole, and a new group other than water on the metal", "molecules": "InSnH₁₂O₉F₂⁻ + H₂O", "free_energy_at_25_C_kJ_per_mol": {"ωB97M-V": -137.3, "PBE0-D3(BJ)": -112.4, "r²SCAN-D4": -149.4, "LC-ωPBE-D3(BJ)": -124.9, "ωB97M-V in C-PCM": -167.4}, "energy_without_thermal_terms_by_ωB97M-V_kJ_per_mol": -232.0, "centre": "Sn6", "centre's_charge": 2.01, "centre's_neighbours": [{"atoms": "Sn6–O5", "group": "OH(In), which leaves", "length_ang": 2.105, "bond_order": 0.42, "charge": -0.88, "hydrogen_bonds_accepted": 0}, {"atoms": "Sn6–O7", "group": "OH", "length_ang": 2.069, "bond_order": 0.49, "charge": -0.91, "hydrogen_bonds_accepted": 1, "angle_from_the_leaving_atom": 93}, {"atoms": "Sn6–O8", "group": "OH", "length_ang": 2.058, "bond_order": 0.52, "charge": -0.9, "hydrogen_bonds_accepted": 1, "angle_from_the_leaving_atom": 85}, {"atoms": "Sn6–O9", "group": "OH", "length_ang": 2.059, "bond_order": 0.53, "charge": -0.92, "hydrogen_bonds_accepted": 1, "angle_from_the_leaving_atom": 90}, {"atoms": "Sn6–F10", "group": "F", "length_ang": 2.035, "bond_order": 0.44, "charge": -0.7, "hydrogen_bonds_accepted": 0, "angle_from_the_leaving_atom": 88}, {"atoms": "Sn6–F11", "group": "F", "length_ang": 2.033, "bond_order": 0.44, "charge": -0.7, "hydrogen_bonds_accepted": 0, "angle_from_the_leaving_atom": 175}]}, {"point": "saddle 3", "what": "Between the two ends of its descents, Sn6–O5 breaks.", "unstable_mode_per_cm": "91i", "that_mode_mostly_changes": ["O5–Sn6"], "free_energy_at_25_C_kJ_per_mol": {"ωB97M-V": -68.8, "PBE0-D3(BJ)": -53.7, "r²SCAN-D4": -82.3, "LC-ωPBE-D3(BJ)": -55.4, "ωB97M-V in C-PCM": -92.2}, "energy_without_thermal_terms_by_ωB97M-V_kJ_per_mol": -169.0, "centre": "Sn6", "centre's_charge": 2.0, "centre's_neighbours": [{"atoms": "Sn6–O5", "group": "OH(In), which leaves", "length_ang": 3.099, "bond_order": 0.06, "charge": -0.94, "hydrogen_bonds_accepted": 1}, {"atoms": "Sn6–O7", "group": "OH", "length_ang": 1.991, "bond_order": 0.66, "charge": -0.91, "hydrogen_bonds_accepted": 1, "angle_from_the_leaving_atom": 80}, {"atoms": "Sn6–O8", "group": "OH", "length_ang": 1.992, "bond_order": 0.67, "charge": -0.96, "hydrogen_bonds_accepted": 0, "angle_from_the_leaving_atom": 58}, {"atoms": "Sn6–O9", "group": "OH", "length_ang": 1.998, "bond_order": 0.66, "charge": -0.94, "hydrogen_bonds_accepted": 0, "angle_from_the_leaving_atom": 168}, {"atoms": "Sn6–F10", "group": "F", "length_ang": 2.062, "bond_order": 0.4, "charge": -0.66, "hydrogen_bonds_accepted": 1, "angle_from_the_leaving_atom": 90}, {"atoms": "Sn6–F11", "group": "F", "length_ang": 2.069, "bond_order": 0.39, "charge": -0.65, "hydrogen_bonds_accepted": 1, "angle_from_the_leaving_atom": 88}]}, {"point": "the products' complex", "molecules": "InH₁₀O₆⁺ + SnH₄O₄F₂²⁻", "free_energy_at_25_C_kJ_per_mol": {"ωB97M-V": -112.1, "PBE0-D3(BJ)": -87.5, "r²SCAN-D4": -125.3, "LC-ωPBE-D3(BJ)": -101.2, "ωB97M-V in C-PCM": -135.9}, "energy_without_thermal_terms_by_ωB97M-V_kJ_per_mol": -195.6, "centre": "Sn6", "centre's_charge": 2.0, "centre's_neighbours": [{"atoms": "Sn6–O5", "group": "OH₂(In), which leaves", "length_ang": 3.99, "bond_order": 0, "charge": -0.76, "hydrogen_bonds_accepted": 0}, {"atoms": "Sn6–O8", "group": "OH", "length_ang": 2.049, "bond_order": 0.57, "charge": -0.99, "hydrogen_bonds_accepted": 0}, {"atoms": "Sn6–O9", "group": "OH", "length_ang": 2.083, "bond_order": 0.48, "charge": -0.91, "hydrogen_bonds_accepted": 1}, {"atoms": "Sn6–F10", "group": "F", "length_ang": 2.046, "bond_order": 0.43, "charge": -0.71, "hydrogen_bonds_accepted": 0}, {"atoms": "Sn6–F11", "group": "F", "length_ang": 2.045, "bond_order": 0.43, "charge": -0.71, "hydrogen_bonds_accepted": 0}, {"atoms": "Sn6–O12", "group": "OH", "length_ang": 2.073, "bond_order": 0.5, "charge": -0.9, "hydrogen_bonds_accepted": 1}, {"atoms": "Sn6–O13", "group": "OH", "length_ang": 2.072, "bond_order": 0.49, "charge": -0.91, "hydrogen_bonds_accepted": 1}]}], "barrier": {"at_25_C_kJ_per_mol": {"ωB97M-V": 68.6, "PBE0-D3(BJ)": 58.7, "r²SCAN-D4": 67.1, "LC-ωPBE-D3(BJ)": 69.5, "ωB97M-V in C-PCM": 75.3}, "range_over_the_methods_kJ_per_mol": 16.6, "that_range_as_percent_of_ωB97M-V's_barrier": 24, "by_ωB97M-V_it_runs": "from intermediate 2 to saddle 3", "its_parts_by_ωB97M-V_kJ_per_mol": {"energy_in_a_vacuum": 27.6, "the_continuum": 35.4, "zero_point_energy": 3.6, "thermal_enthalpy": -2.7, "minus_T_times_entropy": 4.7}, "the_same_rise_by_the_structures'_B3LYP-D4_kJ_per_mol": 64.0}, "rates": [{"celsius": 25, "barrier_by_ωB97M-V_kJ_per_mol": 68.6, "log10_of_the_rate_per_second_with_1_mol_per_L_of_etchant": {"ωB97M-V": 0.8, "PBE0-D3(BJ)": 2.5, "r²SCAN-D4": 1.0, "LC-ωPBE-D3(BJ)": 0.6, "ωB97M-V in C-PCM": -0.4}}, {"celsius": 80, "barrier_by_ωB97M-V_kJ_per_mol": 69.8, "log10_of_the_rate_per_second_with_1_mol_per_L_of_etchant": {"ωB97M-V": 2.5, "PBE0-D3(BJ)": 4.0, "r²SCAN-D4": 2.8, "LC-ωPBE-D3(BJ)": 2.4, "ωB97M-V in C-PCM": 1.5}}], "net_reaction": {"about": "That bond's reaction with the neutral reagent, between separate molecules in the continuum with no explicit water, each at 1 mol/L but for water, which is pure. Against eight measured equilibria, ωB97M-V's net reactions are 28 kJ/mol (109%) too favourable for the four in which HF replaces a borate's OH, and 6 (47%) off on average for the rest. Against the NBS tables (Wagman et al., J. Phys. Chem. Ref. Data 11, Suppl. 2, 1982), ωB97M-V in SMD hydrates a lone HF 14 kJ/mol (43%) too weakly, and a water 4 kJ/mol (16%) too strongly, which by itself makes the side with HF too high.", "smiles": "F + [OH][In]([OH])(<-[OH2])[O][Sn]([OH])([OH])[OH] >> [OH][In]([OH])([OH])<-[OH2] + [OH][Sn]([OH])([OH])[F]", "free_energy_at_25_C_kJ_per_mol": {"ωB97M-V": -26.0, "PBE0-D3(BJ)": -22.1, "r²SCAN-D4": -24.6, "LC-ωPBE-D3(BJ)": -26.1, "CCSD(T)": -18.6, "ωB97M-V in C-PCM": -17.2}, "energy_without_thermal_terms_by_ωB97M-V_kJ_per_mol": -1.2}, "other_saddles_or_held_points": {"about": "These are the structures' own B3LYP-D4 energies, with no thermal terms, above the reactants' complex. None is on the paths above.", "list": [{"between": ["intermediate 2", "an intermediate with the bond whole, and a new group other than water on the metal"], "is_a_saddle": true, "energy_kJ_per_mol": 13.2, "changing_bonds_ang": ["O–H 1.05", "O–H 1.18", "O–H 1.25", "O–H 1.49"]}, {"between": ["the products' complex", "intermediate 1"], "is_a_saddle": true, "energy_kJ_per_mol": 24.1, "changing_bonds_ang": ["O–Sn 3.11"]}, {"between": ["intermediate 2", "an intermediate with the bond whole, and a new group other than water on the metal"], "is_a_saddle": true, "energy_kJ_per_mol": 26.5, "changing_bonds_ang": ["O–H 1.41", "O–H 1.19", "O–H 1.07", "O–H 1.24"]}, {"between": ["an intermediate with the bond whole, and a new group other than water on the metal", "an intermediate with the bond whole, and a new group other than water on the metal"], "is_a_saddle": true, "energy_kJ_per_mol": 34.8, "changing_bonds_ang": ["Sn–F 2.89"]}, {"between": ["the products' complex", "an intermediate with the bond whole, and a new group other than water on the metal"], "is_a_saddle": true, "energy_kJ_per_mol": 44.0, "changing_bonds_ang": ["O–Sn 3.17"]}, {"between": ["intermediate 1", "an intermediate with the bond whole, and a new group other than water on the metal"], "is_a_saddle": true, "energy_kJ_per_mol": 44.4, "changing_bonds_ang": ["O–H 1.11", "O–H 1.09", "O–H 1.38", "O–H 1.35"]}]}, "starts_in_the_search": 10888, "series": ["Sn(OH)₃ bound to a metal through O, in which what changes is the group that leaves", "Sn(OH)₃–OIn(OH)₂(H₂O) with each etchant"], "structures_ang": {"the separate cluster": ["O 2.135 0.627 2.503", "In 0.316 -0.018 1.835", "O -1.032 -0.760 3.182", "O 0.867 -1.789 0.595", "O -0.501 1.229 0.406", "Sn -0.664 0.874 -1.496", "O 0.386 2.025 -2.724", "O -2.467 1.193 -2.258", "O -0.155 -1.062 -1.714", "H 2.230 0.404 3.443", "H -1.922 -0.691 2.802", "H 0.567 -1.637 -0.353", "H 1.827 -1.939 0.563", "H 1.318 2.087 -2.452", "H -3.153 0.721 -1.757", "H 0.247 -1.264 -2.576"], "the reactants' complex": ["O -1.827 1.548 1.759", "In -0.321 2.091 0.125", "O -1.224 3.847 -0.398", "O 1.028 2.192 -1.694", "O -0.808 0.162 -0.669", "Sn 0.513 -1.485 -0.817", "O -0.791 -2.374 0.736", "O 1.767 -0.284 -1.923", "O -0.609 -2.292 -2.308", "F 0.697 -2.186 2.723", "F -2.698 -0.682 0.950", "O 1.708 -3.118 -0.685", "O 1.636 -0.784 0.898", "O 1.247 1.714 1.437", "H -2.547 2.195 1.830", "H -1.931 4.041 0.236", "H 1.798 2.769 -1.574", "H 1.789 -0.570 -2.850", "H -1.598 -1.790 0.896", "H 1.387 1.252 -1.844", "H 2.027 2.236 1.195", "H -1.635 -0.144 -0.214", "H -2.259 0.658 1.527", "H 1.333 -3.846 -1.203", "H 1.530 0.206 1.126", "H 1.340 -1.313 1.726", "H -0.266 -2.379 1.617", "H -1.287 -1.663 -2.599"], "saddle 1": ["O 1.782 -1.627 0.095", "In -0.039 -1.053 1.262", "O 0.573 -1.860 3.061", "O 0.612 1.001 1.767", "O -0.736 -0.405 -0.675", "Sn 0.053 1.142 -1.931", "O 1.861 0.236 -1.685", "O -0.917 0.197 -3.430", "O 0.804 2.662 -3.082", "F 1.984 2.122 0.046", "F -1.770 2.036 1.574", "O -1.094 2.492 -1.004", "O -1.024 -3.053 0.653", "O -2.095 -0.396 1.946", "H 2.600 -1.575 0.615", "H 0.592 -2.827 2.994", "H -0.230 1.539 1.764", "H 1.215 1.455 1.060", "H 2.280 0.902 -1.082", "H -0.828 0.707 -4.250", "H 1.531 2.335 -3.633", "H -1.706 -0.385 -0.690", "H 1.872 -0.945 -0.661", "H -1.354 2.238 -0.085", "H -1.099 -3.154 -0.312", "H -0.534 -3.835 0.959", "H -2.248 -0.575 2.887", "H -2.085 0.626 1.838"], "intermediate 1": ["O 0.850 -0.688 2.086", "In 1.407 -0.570 -0.073", "O 3.347 0.107 0.171", "O -0.474 -1.725 -0.308", "O 0.300 1.265 -0.316", "Sn -1.666 1.794 0.362", "O -3.561 2.313 0.966", "O 1.547 -0.776 -2.358", "O -1.238 0.752 2.120", "F 0.713 -3.168 -2.201", "F -1.900 2.746 -1.434", "O -0.875 3.542 1.079", "O 2.189 -2.719 -0.172", "O -2.324 0.035 -0.536", "H 1.516 -0.278 2.660", "H 3.327 1.000 0.547", "H -1.251 -1.084 -0.484", "H 0.927 -0.177 -2.803", "H -0.346 -2.323 -1.084", "H 1.205 -1.713 -2.517", "H 0.887 2.035 -0.247", "H -4.192 1.638 0.671", "H -0.009 -0.117 2.176", "H -0.615 3.425 2.006", "H 1.715 -3.097 -0.979", "H 3.139 -2.755 -0.366", "H -2.030 0.331 2.488", "H -2.587 0.210 -1.452"], "saddle 2": ["O 2.368 1.434 -0.056", "In 1.024 0.297 -1.503", "O -0.655 -1.025 -2.343", "O 2.521 -0.563 -2.691", "O -0.599 0.883 -0.093", "Sn -0.952 0.770 1.921", "O 1.035 1.203 2.159", "O -1.546 2.561 2.580", "O -1.029 -0.595 3.380", "F -0.379 -2.141 1.343", "F -2.844 0.263 1.287", "O 1.514 -1.359 -0.058", "O -2.266 -1.908 -0.417", "O 0.498 2.000 -2.609", "H 2.410 2.378 -0.279", "H -1.287 -1.369 -1.639", "H 2.604 -0.051 -3.509", "H -2.718 -1.141 -0.015", "H 1.438 0.658 2.853", "H -2.509 2.658 2.511", "H -0.805 -1.423 2.898", "H 1.878 -2.128 -0.523", "H 0.742 -1.705 0.518", "H 0.962 1.974 -3.459", "H -0.312 -1.809 -2.802", "H -1.558 -2.103 0.258", "H 1.914 1.382 0.849", "H -1.449 0.858 -0.561"], "intermediate 2": ["O 1.075 1.576 2.874", "In -0.363 0.508 1.774", "O -1.920 -0.583 0.521", "O -1.868 0.500 3.230", "O 0.968 0.363 0.042", "Sn 1.257 -1.068 -1.474", "O -0.733 -1.636 -1.492", "O 1.627 -2.369 0.077", "O 0.827 0.346 -2.907", "F 3.215 -0.514 -1.519", "F 1.709 -2.488 -2.857", "O 0.467 -1.567 2.256", "O -1.162 2.354 0.655", "O -1.019 2.067 -1.990", "H 1.909 1.575 2.382", "H -1.492 -1.026 -0.294", "H -1.516 0.886 4.045", "H -2.097 2.518 0.854", "H -1.164 -1.368 -2.318", "H 0.907 -1.953 1.423", "H -0.305 1.461 -2.339", "H -0.231 -2.192 2.507", "H 1.443 -3.287 -0.175", "H 1.169 1.251 -0.293", "H -2.348 -1.294 1.023", "H -1.107 2.249 -0.341", "H 1.636 0.781 -3.219", "H -0.886 2.912 -2.445"], "saddle 3": ["O -2.453 0.194 0.733", "In -1.177 1.724 0.115", "O -1.902 1.280 -2.052", "O -1.723 3.707 0.099", "O 0.709 1.125 -0.512", "Sn 0.269 -1.865 -1.194", "O -0.643 -1.761 0.574", "O 1.297 -0.659 -2.402", "O 0.105 -3.681 -2.011", "F 1.995 -2.368 -0.183", "F -1.484 -1.315 -2.145", "O -0.525 1.835 2.302", "O 2.947 -0.238 1.153", "O 0.628 -0.505 2.641", "H -3.176 0.090 0.097", "H -1.360 1.717 -2.729", "H -2.067 3.939 -0.776", "H 3.827 -0.392 1.527", "H -1.405 -1.109 0.569", "H 1.237 0.195 -1.905", "H 0.852 -4.244 -1.751", "H 0.129 2.534 2.463", "H -0.056 0.962 2.505", "H 1.314 0.968 0.231", "H -1.770 0.305 -2.188", "H 2.728 -1.052 0.643", "H 1.531 -0.368 2.272", "H 0.174 -1.018 1.923"], "the products' complex": ["O 2.802 1.952 -1.077", "In 1.264 0.598 -1.511", "O -0.318 1.890 -0.570", "O -0.254 -1.042 -1.611", "O 1.687 -0.362 0.465", "Sn -2.002 -0.715 1.944", "O 2.738 -1.090 -2.211", "O -2.774 0.559 3.350", "O -0.059 -0.042 2.279", "F -3.860 -1.480 1.562", "F -1.752 -2.173 3.357", "O -1.241 -2.025 0.529", "O -2.326 0.715 0.481", "O 0.763 0.969 -3.507", "H 3.025 2.449 -1.878", "H 0.048 2.458 0.127", "H 3.210 -0.843 -3.024", "H -1.021 -0.788 -2.147", "H 3.434 -1.284 -1.560", "H -0.631 -1.421 -0.732", "H -0.052 0.839 2.683", "H 2.529 -0.048 0.829", "H -0.655 -2.684 0.930", "H -2.937 0.400 -0.203", "H 1.191 1.791 -3.789", "H -2.668 0.178 4.234", "H 0.977 -0.201 1.198", "H -1.118 1.399 -0.148"]}, "run_times": ["search by a learned potential (OrbMol-v2) plus a model of solvation (28 atoms): 791 s on 32 vCPUs (AMD EPYC).", "convergence of saddles, with the descents to their ends, by B3LYP-D4 in C-PCM water, in PySCF, 14 runs (28 atoms): 466 to 2,099 s each on 16 vCPUs (AMD EPYC, Intel Xeon).", "relaxation of the lowest candidates by B3LYP-D4 in C-PCM water, in PySCF, 8 runs (28 atoms): 355 to 651 s each on 16 vCPUs (AMD EPYC, Intel Xeon).", "search by a learned potential (OrbMol-v2) plus a model of solvation, 5 runs (12 to 28 atoms): 138 to 1,988 s each on 16 vCPUs (AMD EPYC, Intel Xeon).", "vibrations by B3LYP-D4 in C-PCM water, in PySCF, 9 runs (28 atoms): 719 to 1,036 s each on 32 vCPUs (AMD EPYC, Intel Xeon).", "def2-TZVPD single points in PySCF, in four functionals in SMD water, and in ωB97M-V also in C-PCM and a vacuum, 16 runs (28 atoms): 847 to 1,066 s each on 8 vCPUs (AMD EPYC, Intel Xeon).", "relaxation of the lowest candidates by B3LYP-D4 in C-PCM water, in PySCF (16 atoms): 409 s on 8 vCPUs (Intel Xeon).", "vibrations by B3LYP-D4 in C-PCM water, in PySCF (16 atoms): 333 s on 16 vCPUs (AMD EPYC).", "relaxation of the lowest candidates by B3LYP-D4 in C-PCM water, in PySCF, 7 runs (2 to 12 atoms): 12 to 154 s each on 4 vCPUs (AMD EPYC, Intel Xeon).", "vibrations by B3LYP-D4 in C-PCM water, in PySCF, 6 runs (2 to 12 atoms): 7 to 196 s each on 4 vCPUs (AMD EPYC, Intel Xeon).", "def2-TZVPD single points in PySCF, in four functionals in SMD water, and in ωB97M-V also in C-PCM and a vacuum, 6 runs (2 to 16 atoms): 11 to 436 s each on 4 vCPUs (AMD EPYC, Intel Xeon).", "search by a learned potential (OrbMol-v2) plus a model of solvation, 3 runs (2 to 10 atoms): 11 to 213 s each on 4 vCPUs (AMD EPYC)."]}